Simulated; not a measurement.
{"formula": "InF2", "space_group": "C2/c", "property": "surface energy and band edges", "of": {"face": "(1 1 -1)", "termination": "half a plane of In, with F at 0.12 Å beneath it as cut"}, "method": {"name": "r²SCAN on a slab, with HSE06 for the band edges that are marked so", "program": "dft", "known_error": "In our tests on ten faces, ionisation energies were on average 0.4 eV off in HSE06 and 0.8 in r²SCAN, and up to 1.1 and 1.7 too low (MgO), and seven faces' affinities 0.3 and 0.4 eV off on average, and up to 0.9 and 1.2; the surface energy is untested."}, "notes": ["The cut leaves half of one plane on each side, and a face that ends in a whole plane can have very different values.", "The cut breaks 7.9 In–F (2.10 to 2.65 Å) bonds per nm², for the two new faces together.", "The slab is bare and stoichiometric. A learned potential (PET-OMat) chose its cut and starting positions, from which r²SCAN relaxed it, with its middle held. A reconstruction may have been missed.", "The remaining notes are on the crystal's structure and ground state.", "The gap of a halide in r²SCAN is typically 25 to 35% too narrow, by our tests."], "values": {"surface_energy_J_per_m2": 0.47, "ionisation_energy_eV": 5.57, "electron_affinity_eV": 4.2, "ionisation_energy_hse06_eV": 5.76, "electron_affinity_hse06_eV": 3.85, "gap_at_face_eV": 1.37, "tensile_surface_stress_averaged_over_directions_N_per_m": 0.6, "outer_atoms_move_out_from_slab_middle_A": {"In": -0.01}}, "structure": {"cell": {"a": 13.382, "b": 5.287, "c": 5.829, "beta": 106.36}, "sites": [["In", "4c", 0.25, 0.25, 0], ["In", "4e", 0, 0.2457, 0.25], ["F", "8f", 0.1045, 0.405, 0.9522], ["F", "8f", 0.2037, 0.0633, 0.6682]], "relaxed_in": "r²SCAN", "starting_structure": "a calculated one from the Alexandria database", "slab": {"atoms": 60, "thickness_A": 19.5, "surface_cell": {"a": 7.19, "b": 7.87, "gamma": 63.8}}}, "ground_state": {"method": "r²SCAN", "program": "dft", "energy_above_hull_meV_per_atom": 0, "magnetic_order": "none"}, "notes_on_the_results": {"notes": ["Another cut of this face gives 0.41 J/m²."]}, "run_times": {"this_property": ["The learned potential PET-OMat, first guess at the structure, which DFT may not use (12 atoms): 11 s on 4 vCPUs (Intel Xeon).", "The learned potential PET-OMat, screening and relaxations of candidate slabs, 3 runs (at most 128 atoms): from 2.5 min (1 face) to 9.4 min (15 faces) on 16 vCPUs (AMD EPYC), summing to 14 min.", "r²SCAN relaxation in a fixed cell, 10 runs (cell with vacuum): from 12 s (24 atoms, 12 k-points, 5 steps) to 72 s (36 atoms, 9 k-points, 17 steps) on 16 vCPUs (AMD EPYC), summing to 6.1 min.", "r²SCAN single point, 10 runs (cell with vacuum): from 11 s (24 atoms, 16 k-points) to 25 s (60 atoms, 9 k-points) on 16 vCPUs (AMD EPYC), summing to 3.0 min.", "r²SCAN single point, 8 runs: from 6 s (12 atoms, 63 k-points) to 23 s (36 atoms, 4 k-points, cell with vacuum) on 4 vCPUs (AMD EPYC), summing to 2.0 min.", "r²SCAN single point with band energies, 5 runs (cell with vacuum): from 39 s (60 atoms, 9 k-points, bands at 20 k-points) to 51 s (36 atoms, 16 k-points, bands at 38 k-points) on 16 vCPUs (AMD EPYC), summing to 3.8 min.", "r²SCAN single point with band energies, 2 runs (12 atoms, bands at 1 k-point): 6 s (48 k-points) and 10 s (75 k-points) on 4 vCPUs (AMD EPYC).", "HSE06 single point with band energies (12 atoms, 75 k-points, bands at 2 k-points): 22 s on 16 vCPUs (AMD EPYC).", "HSE06 single point, 5 runs (cell with vacuum): from 29 s (24 atoms, 9 k-points) to 42 s (36 atoms, 4 k-points) on 16 vCPUs (AMD EPYC), summing to 3.2 min.", "Together these used 8.4 vCPU-hours.", "These runs were for 5 cuts of its faces together."]}}